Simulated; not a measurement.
{"material": "amorphous HfO₂", "defect": "Sc in place of Hf", "method": "These results are calculated by density functional theory, in the hybrid HSE06 unless a key names another functional. The film is modelled by 6 periodic cells, with no surface, which were chosen from 12 for a low energy and a wide gap. First the learned potential PET-MAD-S 1.6 quenched them from the melt at about 70 K/ps, with springs to keep hot anions from pairing. r²SCAN then aged each by keeping whichever of over 100 local disturbances lowered it, and r²SCAN+rVV10 relaxed it to zero stress. Plain r²SCAN then relaxed its atoms once more. Each site is a random Hf atom of a cell. The film only relaxes about the defect, and isn't melted or annealed with it, so an impurity that was there during growth may be bonded otherwise. Our plane-wave PAW DFT code relaxed each charge at fixed volume and spin, first in r²SCAN (500 eV) from distorted starts and from the neighbouring charges' structures, and then in HSE06 (450 eV) from the best of those, at Γ. Spin–orbit coupling and zero-point motion are left out. Charged cells have Kumagai and Oba's correction, and vertical levels that of Gake et al., both in our own code, with the film's dielectric constants from perturbation theory in r²SCAN, at Γ in one to three of its cells.", "known_error": "In our tests, mostly on vacancies, H and main-group guests in oxides and nitrides, a site's thermodynamic level in HSE06 moved by 0.05 eV in VASP at the same structures (root mean square), by 0.2 in a cell four times as large, and by 0.2 with 60% more starts, which moved a mean of six sites by 0.1. Most hardly moved, and a few by 1 eV or more. Those starts moved HSE06's vertical levels by 0.4 eV, and formation energies in both HSE06 and r²SCAN by 0.2, apart from two sites in Si₃N₄. Where we compared them, HSE06's gaps of such cells lay from about 1.5 eV under measured ones (SiO₂ and AlN) to about 1 over (Nb₂O₅), so whether a level near an edge is in a real film's gap isn't settled.", "check_against_measurements": "In HSE06, eleven vertical levels in amorphous oxides were 0.9 eV from measured absorption, photoemission and detrapping energies (root mean square), which misses our bar of 0.6, though an absorption also has the attraction that these leave out. The error in a change was 1.2 eV, against 2.1 for predicting none. HSE06's thermodynamic levels in two silicate glasses failed against redox potentials in melts: under 80% of pairs were in order, and changes were worse than predicting none. A melt compensates each charge and these cells don't, and the errors follow the defect's charge, by about 1 eV for each unit.", "definitions": "A level is the Fermi level at which two relaxed charges are equal in energy, whatever barrier lies between them. A vertical level keeps the atoms of its first charge, and has no attraction between electron and hole. Each method's edges are its own highest filled and lowest empty levels of the same cell with nothing added. They can be tail states, and they and the film's own traps can lie on the miscoordinated atoms that a fast quench leaves. U is the level at which a charge gains an electron less that at which it loses one. It is given only at sites where every carrier is on or beside the defect, and the spin on the Sc changes in both steps with no bond between anions made or broken, so its mean needn't be the difference of the mean levels. A carrier counts as spread if under about half of it lies in a sphere of 15 atoms' volume. So small a cell can't hold a shallow, hydrogen-like state. A state with no unpaired electron is spin-restricted. Each method has its own state of each charge, which is the lowest that it found, except that one with a spread carrier has to be 0.7 eV lower to count, and one with a carrier trapped elsewhere 0.5 eV. Charges that weren't tried can be lower, as the film itself can trap further carriers. A bond is any contact within 0.45 Å of the covalent radii's sum that no third atom bridges at over 80°. Formation energies have the Fermi level at the method's own valence edge, and exchange atoms with hcp Sc and hcp Hf. They leave out what the glass itself gained, where undoing the defect shows a gain. If the Sc held all the change, its formal valence would be the charge plus 4. An atom's spin or share is that in its Voronoi cell.", "charges_tried": ["0", "−1"], "site": "3 of 6", "place_angstrom": [4.87, 4.41, 1.29], "bonds_of_the_Hf_that_was_there_in_r2scan": "O at 2.00, O at 2.03, O at 2.09, O at 2.10, O at 2.19, O at 2.27 Å", "the_host_cells_atoms_by_number_of_bonds_in_r2scan": {"Hf": {"5": 1, "6": 13, "7": 21, "8": 1}, "O": {"2": 1, "3": 49, "4": 21, "5": 1}}, "structure_before_relaxing_made_from_the_r2scan_host": {"lattice_angstrom": [[10.938, -0.028, -0.03], [-0.025, 11.198, -0.152], [-0.032, -0.155, 10.97]], "positions_angstrom": {"Hf1": [6.68, 6.66, 3.52], "Hf2": [5.98, 1.16, 1.39], "Hf3": [10.53, 9.28, 6.73], "Hf4": [8.79, 0.35, 9.76], "Hf5": [5.12, 8.15, 1.07], "Hf6": [5.06, 5.29, 9.14], "Hf7": [2.03, 9.23, 1.51], "Hf8": [10.78, 1.2, 7.3], "Hf9": [0.88, 11.02, 4.26], "Hf10": [2.1, 4.07, 8.31], "Hf11": [7.64, 8.37, 9.2], "Hf12": [6.44, 10.15, 6.79], "Hf13": [2.28, 2.23, 1.56], "Hf14": [10.41, 8.07, 0.11], "Hf15": [1.04, 5.84, 5.53], "Hf16": [5.57, 2.1, 8.78], "Hf17": [10.15, 6.3, 8.27], "Hf18": [4.31, 5.18, 5.21], "Hf19": [6.79, 6.37, 6.71], "Hf20": [10.22, 4.42, 2.96], "Hf21": [9.7, 7.99, 3.35], "Hf22": [2.2, 5.89, 10.92], "Hf23": [1.15, -0.02, 10.28], "Hf24": [4.48, 10.11, 9.85], "Hf25": [7.17, 3.62, 3.73], "Hf26": [3.73, 8.35, 4.34], "Hf27": [1.99, 2.65, 5.27], "Hf28": [8.8, 1.16, 4.87], "Hf29": [8.14, 5.59, 0.51], "Hf30": [3.17, 10.43, 6.83], "Hf31": [6.45, 10.24, 3.34], "Hf32": [9.12, 10.87, 1.59], "Hf33": [5.0, 1.33, 5.14], "Hf34": [8.44, 3.49, 8.12], "Hf35": [10.64, 3.07, 10.77], "O36": [4.13, 3.11, 4.81], "O37": [10.12, 0.3, 3.44], "O38": [2.72, 10.81, 8.86], "O39": [5.93, 8.7, 10.24], "O40": [3.45, 8.84, 10.97], "O41": [2.77, 8.72, 6.07], "O42": [6.44, 3.84, 8.11], "O43": [6.55, 6.6, 8.76], "O44": [6.88, 2.2, 5.1], "O45": [9.47, 10.98, 6.2], "O46": [2.85, 4.48, 1.15], "O47": [9.28, 4.02, 1.08], "O48": [10.67, 6.25, 3.95], "O49": [9.57, 6.83, 1.56], "O50": [7.49, 10.39, 8.51], "O51": [5.23, 0.78, 10.31], "O52": [7.72, 0.53, 11.42], "O53": [2.3, 9.81, 3.5], "O54": [0.19, 7.32, 6.65], "O55": [2.79, 6.46, 4.64], "O56": [10.61, 10.83, 8.56], "O57": [3.47, 7.97, 2.3], "O58": [5.57, 10.28, 1.34], "O59": [8.95, 9.64, -0.3], "O60": [5.37, 0.91, 7.2], "O61": [8.14, 7.46, 4.57], "O62": [7.1, 8.33, 7.02], "O63": [10.7, 9.17, 4.68], "O64": [1.09, 4.36, 10.06], "O65": [9.1, 3.02, 3.86], "O66": [0.47, 6.8, 9.77], "O67": [8.19, 9.33, 2.62], "O68": [4.89, 10.07, 5.2], "O69": [5.29, 7.09, 5.11], "O70": [1.27, 7.32, 1.15], "O71": [0.41, 4.92, 7.39], "O72": [1.51, 1.97, 10.61], "O73": [8.54, 5.43, 7.22], "O74": [4.37, 6.29, 0.14], "O75": [7.69, 0.67, 2.88], "O76": [10.01, 2.09, 9.04], "O77": [4.01, 3.38, 8.98], "O78": [9.32, 4.5, 9.63], "O79": [0.77, 4.07, 4.46], "O80": [5.13, 5.16, 3.13], "O81": [9.46, 8.28, 8.15], "O82": [4.26, 2.41, 1.27], "O83": [7.54, 1.86, 9.11], "O84": [6.68, 6.8, 1.4], "O85": [0.9, 9.48, -0.3], "O86": [7.26, 10.9, 5.1], "O87": [6.61, 5.03, 5.09], "O88": [9.15, 2.34, 6.62], "O89": [2.61, 4.49, 6.27], "O90": [5.66, 8.41, 3.12], "O91": [1.95, 1.58, 3.46], "O92": [3.05, 0.81, 5.67], "O93": [2.23, 11.33, 0.97], "O94": [5.2, 0.71, 3.31], "O95": [0.23, 1.56, 5.35], "O96": [3.02, 5.78, 8.99], "O97": [1.09, 10.68, 6.47], "O98": [4.92, 5.58, 7.08], "O99": [10.31, 0.84, 0.31], "O100": [0.56, 3.38, 1.78], "O101": [10.72, 9.29, 1.93], "O102": [6.3, 4.62, -0.23], "O103": [8.11, 5.24, 2.87], "O104": [4.79, 9.66, 7.92], "O105": [6.48, 3.09, 1.97], "O106": [8.74, 6.89, 10.13], "O107": [1.59, 2.31, 7.4], "Sc108": [4.87, 4.41, 1.29]}}, "gap_in_hse06_ev": 5.76, "gap_in_r2scan_ev": 4.62, "levels": [{"charges": "0/−1", "above_valence_edge_in_hse06_ev": 1.06, "below_conduction_edge_in_hse06_ev": 4.7, "above_valence_edge_in_r2scan_ev": 0.3, "notes_on_hse06": ["Here the spin changes on the atoms beside the Sc, and hardly on the Sc itself."]}], "vertical_levels": [{"from_charge": "0", "to_charge": "−1", "above_valence_edge_in_hse06_ev": 3.12, "below_conduction_edge_in_hse06_ev": 2.63}], "states_in_hse06": [{"charge": "0", "unpaired_electrons": 1, "carriers": "on or beside the defect", "lowest_of_the_charges_tried_at_fermi_levels": "below 1.06 eV", "formation_energy_in_r2scan_ev": 2.52, "bonds_of_the_added_Sc": "O at 2.01, O at 2.07, O at 2.09, O at 2.11, O at 2.14, O at 2.36 Å", "atoms_with_most_spin": [{"atom": "O46", "spin": 0.78, "from_the_added_atom_angstrom": 2.1, "bonds": "Hf at 2.08, Sc at 2.09 Å"}, {"atom": "O74", "spin": 0.18, "from_the_added_atom_angstrom": 2.4, "bonds": "Hf at 2.15, Hf at 2.19, Hf at 2.24, Sc at 2.36 Å"}], "other_minima": [{"uncorrected_energy_over_this_in_hse06_ev": 0.42, "unpaired_electrons": 1}], "unpaired_electrons_tried_in_either_method": [1], "starts": {"HSE06": 3, "r²SCAN": 9}, "largest_force_ev_per_angstrom": 0.022, "relaxed_positions_of_atoms_that_moved_over_0.15_angstrom": {"Hf13": [2.28, 2.01, 1.61], "Hf22": [2.25, 6.19, 10.71], "Hf35": [10.79, 3.19, 10.73], "O40": [3.37, 8.69, 10.92], "O46": [2.98, 4.97, 1.13], "O47": [9.44, 4.09, 1.05], "O64": [1.26, 4.46, 10.06], "O78": [9.49, 4.53, 9.55], "O80": [5.26, 5.07, 3.13], "O96": [3.11, 5.86, 8.84], "O100": [0.77, 3.46, 1.76]}}, {"charge": "−1", "unpaired_electrons": 0, "lowest_of_the_charges_tried_at_fermi_levels": "above 1.06 eV", "formation_energy_in_r2scan_ev": 2.83, "correction_included_in_hse06_ev": 0.25, "bonds_of_the_added_Sc": "O at 2.03, O at 2.04, O at 2.10, O at 2.14, O at 2.20, O at 2.38 Å", "unpaired_electrons_tried_in_either_method": [0], "starts": {"HSE06": 1, "r²SCAN": 8}, "largest_force_ev_per_angstrom": 0.026}]}